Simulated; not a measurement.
{"formula": "Sr3La3ScSe8", "space_group": "R-3m", "property": "band gap", "method": {"name": "HSE06, without phonons or spin–orbit coupling", "program": "dft", "known_error": "In our tests HSE06 closed several narrow gaps, of up to 0.3 eV, and an optical one of 0.75 eV. A zero can also be false where the real crystal has a lower symmetry."}, "notes": ["The calculation keeps the crystal's symmetry, so it could miss a gap that needs orbitals or charges to order, or atoms to pair."], "values": {"band_gap_eV": 0.0}, "structure": {"cell": {"a": 8.529, "c": 21.434}, "sites": [["Sr", "9d", 0.5, 0, 0.5], ["La", "9e", 0.5, 0, 0], ["Sc", "3a", 0, 0, 0], ["Se", "6c", 0, 0, 0.2508], ["Se", "18h", 0.1548, 0.8452, 0.0753]], "relaxed_in": "r²SCAN+rVV10", "starting_structure": "a calculated one from the Alexandria database"}, "ground_state": {"method": "r²SCAN+rVV10", "program": "dft", "energy_above_hull_meV_per_atom": 68, "band_gap_eV": 0.0, "magnetic_order": "none"}, "notes_on_the_results": {"notes": ["The remaining notes are on the crystal's structure and ground state.", "The ground state's Fermi level lies about 0.7 eV above a gap of about 1.8 eV, with 2 electrons between them for every 15 atoms."]}, "run_times": {"this_property": ["HSE06 single point with band energies (15 atoms, 50 k-points, bands at 5 k-points): 67 s on 16 vCPUs (AMD EPYC)."]}}